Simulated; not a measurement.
{"title": "HF breaking the Si–Si back bond of (*GeH)(*Si)₂Si(OH), on Si₀.₅Ge₀.₅(100), with OH on each dimer's Si and H on its Ge, on alternate sides of the row, at site 6", "sort": "cleavage of a back bond", "process": "chemical etching, by neutral molecules or atoms in a vacuum, with no ions, light or solvent", "equation": "(*GeH)(*Si)₂Si(OH) + HF(g) → (*GeH)(*Si)SiF(OH) + *SiH", "notation": "A star marks an atom that is bound to the rest of the solid, a dot a dangling bond, and (g) one molecule or atom in the gas.", "surface": "Si₀.₅Ge₀.₅(100), with OH on each dimer's Si and H on its Ge, on alternate sides of the row.", "molecules": ["HF, hydrogen fluoride"], "series": [{"series": "A molecule breaks one of a surface atom's bonds (the proton's relay: none; the surface: Si₀.₅Ge₀.₅(100), with OH on each dimer's Si and H on its Ge, on alternate sides of the row; the site: 6; the bond: to *Si (a back bond); the atom's end groups: (OH); the atom's bonds to the solid: 3)", "what_changes": "the etchant", "here": "HF"}, {"series": "A molecule breaks one of a surface atom's bonds (the etchant: HF; the surface: Si₀.₅Ge₀.₅(100), with OH on each dimer's Si and H on its Ge, on alternate sides of the row; the site: 6; the bond: to *Si (a back bond); the atom's end groups: (OH); the atom's bonds to the solid: 3)", "what_changes": "the proton's relay", "here": "none"}, {"series": "A molecule breaks one of a surface atom's bonds (the etchant: HF; the proton's relay: none; the surface: Si₀.₅Ge₀.₅(100), with OH on each dimer's Si and H on its Ge, on alternate sides of the row; the site: 6; the atom's end groups: (OH); the atom's bonds to the solid: 3; the kind of bond: one to the solid)", "what_changes": "the bond", "here": "to *Si (a back bond)"}, {"series": "A molecule breaks one of a surface atom's bonds (the etchant: HF; the proton's relay: none; the atom's end groups: (OH); the atom's bonds to the solid: 3; the kind of bond: one to the solid)", "what_changes": "the surface and its site, and where an atom has unlike bonds the one that breaks", "here": "Si₀.₅Ge₀.₅(100), with OH on each dimer's Si and H on its Ge, on alternate sides of the row; site 6; (*GeH)(*Si)₂Si(OH); bond to *Si (a back bond)"}], "method": {"slab": "The slab was cut from the bulk crystal, with 7 atomic layers and an H-capped back. The lowest 2 layers and their H are held. The best arrangements from annealing with the learned potential PET-MAD-S were at most 0.01 eV lower in DFT. For this record DFT relaxed all but the 32 held atoms of the slab's 84 (Ge₂₈Si₂₈H₂₄O₄), in a periodic cell of 11.07 by 11.07 Å at 90° (1.22 nm²) that is 25 Å high.", "dft": "Plane-wave PAW DFT, with a cutoff of 570 eV (around which the plane waves fade out), a 2×2 mesh of k-points shifted from Γ by 0.5 and 0.5 of a step, Gaussian smearing of 0.01 eV and a dipole correction. Each gas is one molecule in a box, at the same cutoff. Structures were converged on r²SCAN+rVV10's own forces, to 0.03 eV/Å unless a doubt says otherwise, by our optimiser, in which a learned potential only chooses the next point. Each energy is then a single point with a search for lower electronic states, magnetic ones included. The values in HSE06-D3(BJ), rev-vdW-DF2, RPBE and ωB97M-V are such single points on r²SCAN+rVV10's structures, and not those methods' own minima or saddles. RPBE has no dispersion term, so can put a state that dispersion binds, as it does a large adsorbed molecule, far too high.", "search": "Paths were searched with the potential PET-MAD (PET-MAD-S 1.6, learned from r²SCAN without spin), with D3(BJ) added. From 2 choices of reacting atoms it relaxed 177 poses with the bonds half made, tried to climb from 26 of them to saddles, and drove the bonds from 16 other starts, and found 39 paths, repeats included. 5 of the lowest paths were then tried in DFT. The record gives one that runs downhill from the gas if there is one, and otherwise the lowest, preferring those without side reactions. Each saddle has a negative curvature in DFT, and was followed down on both sides. A lower path, or another reaction altogether, may exist. Any barrier between the gas and the path's start wasn't searched for in DFT. Beside those counts, a second search from 36 new starts, with another learned potential, offered DFT two further paths. The lowest product was also sought by a second search, from new starts.", "clusters": "A value “on a cluster” is the slab's in ωB97M-V, plus the named method's less ωB97M-V's on H17FGe2OSi7, which is cut from each structure around the reacting atoms, with H on its 13 cut bonds. A gas is its own cluster. Those runs are the DFT code's, all-electron and scalar-relativistic, with the functionals in x2c-TZVPPall with added diffuse functions, and with no counterpoise correction. CCSD(T) is on restricted Hartree–Fock orbitals, with a frozen core and frozen natural orbitals, in x2c-TZVPPall, and MP2 adds the step to x2c-QZVPPall with diffuse functions, without extrapolating. Whatever the cluster leaves out, such as most of a molecule's binding by dispersion, stays the hybrid's. As a test of the cut, the change from r²SCAN+rVV10 to ωB97M-V in the barrier differs by 0.03 eV between cluster and slab, or 2% of that value.", "zero_point_terms": "They are harmonic, from the vibrations of 13 atoms at and around the reacting bonds, with all the others held.", "warnings": "The optimiser's points go through the program's interface for dynamics, which can warn of a trajectory's energy whenever the search jumps to an unrelated structure. A real change of electronic state at a given structure shows against its single point, and is then listed as a doubt."}, "known_errors": ["Where 17 saddles from the same search were set against experiments, mostly for small molecules on silicon and metals, r²SCAN+rVV10's energy from the gas was off by 0.38 eV on average (70% of their mean size), and too low in 16. Against seven measured activation energies of eliminations from silanes, halodisilanes and germanes in the gas, r²SCAN+rVV10 with zero-point terms was off by 0.18 eV on average (8%), and missed our mark on the changes between like reactions (0.28 eV off, or about 100% of their mean size). On those molecules ωB97M-V (7%) and CCSD(T) (5%) met our marks. The highest step of one atom's removal didn't predict the measured activation energies of eight whole etches of Si and SiO₂, and missed our mark. Three of those, all by halogens or their atoms, had a stage for which no path to a stable product was found, and the other five were off by 0.8 eV on average (about 80%).", "In a random 44 steps with a whole barrier, a harder search from another seed moved that by a mean 0.04 eV (3%), and lowered no highest saddle by over 0.05 eV, but in two it found only a barrier 0.3 or 0.5 eV (5 or 48%) higher. Of eight with a partial or stray path, it lowered one by 1.05 eV (75% of those barriers' mean). Of 11 with no barrier, it gave a saddle in one. ", "Energies are electronic ones, extrapolated to no smearing, with no zero-point, thermal or entropy terms and no spin–orbit coupling. They hold for this slab and coverage, and the slab's size wasn't varied for this case."], "doubts": ["The alloy is one random arrangement, with each layer half Ge and every dimer Si–Ge, whereas Ge gathers at a real face."], "reacting_bonds": {"mechanism_searched": "The reacting Si atom gains F, and the Si atom from which it parts gains H.", "site_and_mechanism": "directly", "bonds_to_form": ["Si55–F85", "Si48–H86"], "bonds_to_break": ["F85–H86", "Si55–Si48"]}, "outcome": "One saddle was found on the path.", "values": [{"quantity": "barrier", "definition": "The energy of the saddle less that of the path's start.", "eV": {"r²SCAN+rVV10": 1.68, "CCSD(T) on a cluster": 2.0, "HSE06-D3(BJ)": 1.88, "rev-vdW-DF2": 1.59, "RPBE": 1.69, "ωB97M-V": 1.86}, "agreement": "The slab's 4 methods with dispersion span 0.29 eV, or 17% of r²SCAN+rVV10's value.", "zero_point_term_to_add_eV": {"r²SCAN+rVV10": -0.15}}, {"quantity": "saddle's energy from the gas", "definition": "The energy of the saddle less that of the reactants apart. It's negative where the saddle lies below the gas's level.", "eV": {"r²SCAN+rVV10": 0.98, "CCSD(T) on a cluster": 1.37, "HSE06-D3(BJ)": 1.25, "rev-vdW-DF2": 0.96, "RPBE": 1.39, "ωB97M-V": 1.21}, "agreement": "The slab's 4 methods with dispersion agree on the sign, and span 0.29 eV, or 30% of r²SCAN+rVV10's value. RPBE, without dispersion, has the same sign as r²SCAN+rVV10.", "zero_point_term_to_add_eV": {"r²SCAN+rVV10": -0.06}}, {"quantity": "reverse barrier", "definition": "The energy of the saddle less that of the path's end.", "eV": {"r²SCAN+rVV10": 2.04, "CCSD(T) on a cluster": 2.35, "HSE06-D3(BJ)": 2.07, "rev-vdW-DF2": 1.87, "RPBE": 1.85, "ωB97M-V": 2.31}, "agreement": "The slab's 4 methods with dispersion span 0.44 eV, or 22% of r²SCAN+rVV10's value.", "zero_point_term_to_add_eV": {"r²SCAN+rVV10": -0.09}}, {"quantity": "adsorption energy", "definition": "The energy of the path's start less that of the reactants apart. It's negative where the gas binds, before it reacts. Only places near the reacting sites were searched.", "eV": {"r²SCAN+rVV10": -0.69, "CCSD(T) on a cluster": -0.62, "HSE06-D3(BJ)": -0.63, "rev-vdW-DF2": -0.63, "RPBE": -0.3, "ωB97M-V": -0.65}, "agreement": "The slab's 4 methods with dispersion agree on the sign, and span 0.06 eV, or 9% of r²SCAN+rVV10's value. RPBE, without dispersion, has the same sign as r²SCAN+rVV10.", "zero_point_term_to_add_eV": {"r²SCAN+rVV10": 0.09}}, {"quantity": "reaction energy", "definition": "The energy of the path's end less that of the reactants apart. It's negative where the step releases energy. The product is the minimum in which this path ends, and may not be the lowest.", "eV": {"r²SCAN+rVV10": -1.05, "CCSD(T) on a cluster": -0.97, "HSE06-D3(BJ)": -0.82, "rev-vdW-DF2": -0.91, "RPBE": -0.46, "ωB97M-V": -1.1}, "agreement": "The slab's 4 methods with dispersion agree on the sign, and span 0.28 eV, or 27% of r²SCAN+rVV10's value. RPBE, without dispersion, has the same sign as r²SCAN+rVV10.", "zero_point_term_to_add_eV": {"r²SCAN+rVV10": 0.03}}], "rate_constants": {"about": "log₁₀ of rates in s⁻¹ over one saddle at one site, by harmonic transition-state theory. Each takes its method's energies, and r²SCAN+rVV10's quantum vibrations of the atoms that the zero-point terms cover, with those under 50 cm⁻¹ raised to that. The spread is that of the methods with dispersion. It isn't the whole error, since tunnelling, other paths, anharmonic motion and the other atoms' entropy are left out. None is given where a barrier is too low for the theory, or from a molecule that the method binds by under 3kT. They haven't been checked against measurements, and aren't rates of growth or etching.", "tables": [{"of": "From the gas over the saddle. It's for a free site and an ideal gas at 1 Torr, and holds while adsorbed molecules mostly desorb again. None is given where they would mostly fill the site.", "rates": [{"celsius": 25, "log10_per_second": {"r²SCAN+rVV10": null, "CCSD(T) on a cluster": -19.1, "HSE06-D3(BJ)": -17.0, "rev-vdW-DF2": -12.1, "RPBE": -19.4, "ωB97M-V": null}}, {"celsius": 250, "log10_per_second": {"r²SCAN+rVV10": -6.0, "CCSD(T) on a cluster": -9.7, "HSE06-D3(BJ)": -8.5, "rev-vdW-DF2": -5.7, "RPBE": -9.9, "ωB97M-V": -8.2}, "spread_in_decades": 4.0}, {"celsius": 600, "log10_per_second": {"r²SCAN+rVV10": -2.3, "CCSD(T) on a cluster": -4.6, "HSE06-D3(BJ)": -3.9, "rev-vdW-DF2": -2.2, "RPBE": -4.7, "ωB97M-V": -3.7}, "spread_in_decades": 2.4}]}, {"of": "From the path's start over the saddle. The molecule can desorb instead, so this doesn't rank gases by how readily they react.", "rates": [{"celsius": 25, "log10_per_second": {"r²SCAN+rVV10": -13.5, "CCSD(T) on a cluster": -19.0, "HSE06-D3(BJ)": -16.9, "rev-vdW-DF2": -12.1, "RPBE": -13.8, "ωB97M-V": -16.7}, "spread_in_decades": 6.9}, {"celsius": 250, "log10_per_second": {"r²SCAN+rVV10": -2.3, "CCSD(T) on a cluster": -5.4, "HSE06-D3(BJ)": -4.2, "rev-vdW-DF2": -1.5, "RPBE": -2.4, "ωB97M-V": -4.1}, "spread_in_decades": 3.9}, {"celsius": 600, "log10_per_second": {"r²SCAN+rVV10": 3.8, "CCSD(T) on a cluster": 1.9, "HSE06-D3(BJ)": 2.6, "rev-vdW-DF2": 4.2, "RPBE": null, "ωB97M-V": 2.7}, "spread_in_decades": 2.3}]}, {"of": "Backwards from the path's end over the saddle.", "rates": [{"celsius": 25, "log10_per_second": {"r²SCAN+rVV10": -20.1, "CCSD(T) on a cluster": -25.3, "HSE06-D3(BJ)": -20.6, "rev-vdW-DF2": -17.2, "RPBE": -17.0, "ωB97M-V": -24.8}, "spread_in_decades": 8.1}, {"celsius": 250, "log10_per_second": {"r²SCAN+rVV10": -5.7, "CCSD(T) on a cluster": -8.7, "HSE06-D3(BJ)": -6.0, "rev-vdW-DF2": -4.1, "RPBE": -4.0, "ωB97M-V": -8.4}, "spread_in_decades": 4.6}, {"celsius": 600, "log10_per_second": {"r²SCAN+rVV10": 1.9, "CCSD(T) on a cluster": 0.1, "HSE06-D3(BJ)": 1.7, "rev-vdW-DF2": 2.9, "RPBE": 3.0, "ωB97M-V": 0.3}, "spread_in_decades": 2.8}]}]}, "notes": ["A separate search over sites and conformers found no product of this equation alone that lies more than 0.05 eV below this path's."], "states": {"about": "All of these are r²SCAN+rVV10's, unless a key names another method. An atom's number is its place in the cell, and a bonded neighbour is any atom within about 1.3 times the sum of the covalent radii, which at a saddle can be a mere contact. Energies count from the surface before the step, with any arriving gas far away. An imaginary wavenumber is from DFT's curvature along a direction that the optimiser's model gave, so its size is a lower limit. Stiff vibrations are the harmonic ones above 1300 cm⁻¹, of the atoms around the reacting bonds alone. Bader's charges are left out where their basins were doubtful, and on a slab with covalent bonds between like atoms, where their signs can mislead. Löwdin's are on another scale, and are too positive by the electrons that their orbitals miss, as their mean shows. A slab's gap and edges are those of the whole thin slab at its k-points, surface states and underside included, so they aren't the material's own. Those points omit Γ, so they can overstate even the slab's gap, and serve only to compare states. Where a molecule has no bound empty level, its LUMO is a state of its box. The dipole is the whole cell's, and is positive where its positive end is on top.", "in_order": [{"state": "the surface before the step", "is": "a minimum", "lengths_Å": {"Si55–Si48": 2.37}, "stiff_vibrations_per_cm": [2030, 2043, 3830], "bonded_neighbours_Å": {"Si48": "Si35 2.36, Si55 2.37, Si40 2.39, Ge56 2.41", "Si55": "O82 1.66, Si47 2.35, Si48 2.37, Ge54 2.47"}, "loewdin_charges_e": {"Si48": 0.0, "Si55": 0.65, "mean of all atoms": 0.04}, "gap_eV": {"r²SCAN+rVV10": 1.48, "HSE06-D3(BJ)": 1.89}, "band_edges_from_the_vacuum_eV": {"r²SCAN+rVV10": {"highest_filled": -4.72, "lowest_empty": -3.24}, "HSE06-D3(BJ)": {"highest_filled": -4.98, "lowest_empty": -3.09}}, "dipole_e_Å": 0.23}, {"state": "the arriving gas", "is": "a molecule of HF", "lengths_Å": {"F85–H86": 0.92}, "stiff_vibrations_per_cm": [4095], "bonded_neighbours_Å": {"F85": "H86 0.92", "H86": "F85 0.92"}, "loewdin_charges_e": {"F85": -0.46, "H86": 0.53, "mean of all atoms": 0.04}, "homo_lumo_gap_eV": {"r²SCAN+rVV10": 9.73, "HSE06-D3(BJ)": 10.74}}, {"state": "the path's start", "is": "a minimum", "energy_eV": -0.69, "lengths_Å": {"Si55–F85": 3.66, "Si48–H86": 4.09, "F85–H86": 0.96, "Si55–Si48": 2.36}, "stiff_vibrations_per_cm": [2050, 2070, 3198, 3744], "bonded_neighbours_Å": {"Si48": "Si35 2.36, Si55 2.36, Si40 2.39, Ge56 2.40", "Si55": "O82 1.65, Si47 2.36, Si48 2.36, Ge54 2.47", "F85": "H86 0.96", "H86": "F85 0.96"}, "loewdin_charges_e": {"Si48": 0.01, "Si55": 0.67, "F85": -0.49, "H86": 0.47, "mean of all atoms": 0.04}, "gap_eV": {"r²SCAN+rVV10": 1.48, "HSE06-D3(BJ)": 1.89}, "dipole_e_Å": 0.17}, {"state": "the saddle", "is": "a saddle", "energy_eV": 0.98, "lengths_Å": {"Si55–F85": 2.17, "Si48–H86": 1.68, "F85–H86": 1.37, "Si55–Si48": 2.7}, "angles_deg": {"H86–F85–Si55": 54, "Si48–Si55–F85": 77, "F85–H86–Si48": 170, "Si55–Si48–H86": 39}, "imaginary_wavenumber_per_cm": 737, "stiff_vibrations_per_cm": [1375, 2055, 2071, 3785], "bonded_neighbours_Å": {"Si48": "H86 1.68, Si35 2.36, Si40 2.40, Si55 2.70, Ge56 2.39", "Si55": "O82 1.64, H86 1.76, F85 2.17, Si47 2.34, Si48 2.70, Ge54 2.49", "F85": "Si55 2.17", "H86": "Si48 1.68, Si55 1.76"}, "loewdin_charges_e": {"Si48": 0.08, "Si55": 0.88, "F85": -0.56, "H86": 0.17, "mean of all atoms": 0.04}, "gap_eV": {"r²SCAN+rVV10": 1.56, "HSE06-D3(BJ)": 1.97}, "dipole_e_Å": 0.12}, {"state": "the path's end", "is": "a minimum", "energy_eV": -1.05, "lengths_Å": {"Si55–F85": 1.6, "Si48–H86": 1.49, "F85–H86": 2.31, "Si55–Si48": 3.67}, "stiff_vibrations_per_cm": [2063, 2077, 2164, 3787], "bonded_neighbours_Å": {"Si48": "H86 1.49, Si35 2.34, Si40 2.36, Ge56 2.39", "Si55": "F85 1.60, O82 1.66, Ge54 2.42, Si47 2.42", "F85": "Si55 1.60", "H86": "Si48 1.49"}, "loewdin_charges_e": {"Si48": 0.18, "Si55": 1.15, "F85": -0.47, "H86": -0.09, "mean of all atoms": 0.04}, "gap_eV": {"r²SCAN+rVV10": 1.66, "HSE06-D3(BJ)": 2.07}, "dipole_e_Å": 0.14}]}, "structures": {"about": "Positions in Å of the reacting groups and the atoms that hold them, with the vacuum along +z. The minima and saddles are r²SCAN+rVV10's. The slab is periodic in its plane, so two bonded atoms may be printed a cell apart.", "the path's start": "Si35 2.77 -0.01 12.37; Si40 0.04 2.76 12.57; Si47 -1.29 -1.44 13.93; Si48 1.46 1.30 13.83; Ge54 2.25 -2.17 15.14; Si55 0.50 -0.44 15.12; Ge56 3.27 2.17 15.15; O82 0.13 0.01 16.66; F85 0.06 2.87 16.63; H86 -0.02 3.82 16.70", "the saddle": "Si35 2.75 -0.05 12.37; Si40 0.05 2.80 12.55; Si47 -1.32 -1.50 13.89; Si48 1.53 1.37 13.80; Ge54 2.28 -2.17 15.12; Si55 0.37 -0.59 15.24; Ge56 3.31 2.19 15.17; O82 0.35 -0.51 16.89; F85 -1.02 1.07 15.44; H86 0.16 1.09 14.75", "the path's end": "Si35 2.76 -0.02 12.35; Si40 0.04 2.83 12.50; Si47 -1.28 -1.52 14.07; Si48 1.48 1.41 13.70; Ge54 2.42 -2.40 15.19; Si55 0.34 -1.34 15.85; Ge56 3.22 2.17 15.14; O82 -0.06 -2.46 17.01; F85 0.39 0.05 16.66; H86 0.50 0.53 14.40"}, "run_times": ["search for the step's paths with the learned potential PET-MAD and D3(BJ) (86 atoms): 1,630 s on 16 vCPUs (Intel Xeon).", "starts for a second search with the learned potential PET-MAD and D3(BJ) (86 atoms): 303 s on 8 vCPUs (Intel Xeon).", "searches for saddles and their ends with a learned potential, and not DFT (86 atoms): 60 s on one shared H100.", "single points on a second search's paths with the learned potential PET-MAD and D3(BJ) (86 atoms): 73 s on 4 vCPUs (Intel Xeon).", "r²SCAN+rVV10 relaxation, with the learned potential PET-MAD choosing the steps, 9 runs (84 to 86 atoms): 48 to 217 s each on 16 vCPUs (AMD EPYC, Intel Xeon).", "r²SCAN+rVV10 single point, with a search for lower electronic states, 12 runs (84 to 86 atoms): 90 to 251 s each on 16 vCPUs (AMD EPYC, Intel Xeon).", "r²SCAN+rVV10 relaxation of a molecule in the DFT code, with the learned potential PET-MAD choosing the steps (2 atoms): 11 s on 8 vCPUs (AMD EPYC).", "r²SCAN+rVV10 single point of a molecule in the DFT code, with a search for lower electronic states (2 atoms): 17 s on 8 vCPUs (AMD EPYC).", "r²SCAN+rVV10 search for saddles and their ends in the DFT code, with the learned potential PET-MAD choosing the steps (86 atoms): 2,177 s on 16 vCPUs (Intel Xeon).", "search for the lowest product with the learned potential PET-MAD and D3(BJ) (86 atoms): 401 s on 16 vCPUs (AMD EPYC).", "first guesses at the step's saddles with the learned potential PET-MAD and D3(BJ) (86 atoms): 342 s on 16 vCPUs (AMD EPYC).", "relaxations with a learned potential, and not DFT (86 atoms): 29 s on one shared H100.", "checks of the proposed structures with the learned potential PET-MAD and D3(BJ) (86 atoms): 21 s on 8 vCPUs (AMD EPYC).", "rev-vdW-DF2 single point of a molecule in the DFT code, with a search for lower electronic states (2 atoms): 9 s on 8 vCPUs (AMD EPYC).", "RPBE single point of a molecule in the DFT code, with a search for lower electronic states (2 atoms): 6 s on 8 vCPUs (AMD EPYC).", "HSE06-D3(BJ) single point of a molecule in the DFT code, with a search for lower electronic states (2 atoms): 12 s on 8 vCPUs (AMD EPYC).", "ωB97M-V single point of a molecule in the DFT code, with a search for lower electronic states (2 atoms): 30 s on 8 vCPUs (AMD EPYC).", "rev-vdW-DF2 single point, with a search for lower electronic states (84 atoms): 142 s on 16 vCPUs (Intel Xeon).", "RPBE single point, with a search for lower electronic states (84 atoms): 121 s on 16 vCPUs (AMD EPYC 9755).", "HSE06-D3(BJ) single point, with a search for lower electronic states (84 atoms): 19 s on one H100.", "ωB97M-V single point, with a search for lower electronic states (84 atoms): 56 s on one H100.", "rev-vdW-DF2 single points on 3 structures in the DFT code, with a search for lower electronic states (86 atoms): 195 s on 16 vCPUs (AMD EPYC).", "RPBE single points on 3 structures in the DFT code, with a search for lower electronic states (86 atoms): 150 s on 16 vCPUs (AMD EPYC).", "HSE06-D3(BJ) single points on 3 structures in the DFT code, with a search for lower electronic states (86 atoms): 58 s on one H100.", "ωB97M-V single points on 3 structures in the DFT code, with a search for lower electronic states (86 atoms): 185 s on one H100.", "r²SCAN+rVV10 force constants by finite differences in the DFT code, 4 runs (84 to 86 atoms): 922 to 1,462 s each on 16 vCPUs (AMD EPYC, Intel Xeon).", "r²SCAN+rVV10 force constants by finite differences in the DFT code (2 atoms): 25 s on 8 vCPUs (AMD EPYC).", "single points of a molecule or a capped cluster in HSE06-D3(BJ), ωB97M-V, r²SCAN+rVV10, in a triple-zeta basis, in the DFT code, 5 runs (2 to 28 atoms): 3 to 101 s each on 8 vCPUs (AMD EPYC, Intel Xeon).", "CCSD(T) of a molecule or a capped cluster in a triple-zeta basis, with MP2 in a quadruple-zeta one, in the DFT code, 4 runs (26 to 28 atoms): 150 to 830 s each on 32 vCPUs (AMD EPYC, Intel Xeon).", "CCSD(T) of a molecule or a capped cluster in a triple-zeta basis, with MP2 in a quadruple-zeta one, in the DFT code (2 atoms): 4 s on 8 vCPUs (AMD EPYC)."]}